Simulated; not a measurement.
{"formula": "CaLaAgTe3", "space_group": "P2_1/m", "property": "band gap under pressure", "method": {"name": "r²SCAN+rVV10, from cells of slightly less and more volume with the shape and atoms relaxed, at 0 K", "program": "dft", "known_error": "In our tests of r²SCAN on nine mostly stiff crystals without moments, the gap's dE/d ln V was on average 1.0 eV from the measured one and its dE/dP 7 meV per GPa, though a soft crystal's error per GPa can be many times that."}, "notes": ["The slopes leave out spin–orbit coupling, which can change them.", "The remaining notes are on the crystal's structure and ground state.", "r²SCAN+rVV10 puts Cu's and Ag's filled d levels too high, so such a compound's gap is typically 0.6 to 1.1 eV too narrow, and can close.", "With spin–orbit coupling a gap in r²SCAN+rVV10 is usually too narrow, so it needn't be nearer the real one than the gap without."], "structure": {"cell": {"a": 8.944, "b": 4.37, "c": 9.805, "beta": 102.97}, "sites": [["Ag", "2e", 0.0803, 0.25, 0.0794], ["Ca", "2e", 0.6685, 0.25, 0.6651], ["La", "2e", 0.1865, 0.25, 0.7419], ["Te", "2e", 0.0867, 0.25, 0.3697], ["Te", "2e", 0.5815, 0.25, 0.3374], ["Te", "2e", 0.7459, 0.25, 0.9963]], "relaxed_in": "r²SCAN+rVV10", "starting_structure": "a calculated one from the Alexandria database"}, "values": {"gap_slope_with_pressure_meV_per_GPa": -57.0, "gap_slope_with_log_volume_eV": 2.25, "least_direct_gap_slope_with_log_volume_eV": 1.78, "hydrostatic_bulk_modulus_GPa": 39.4}, "ground_state": {"method": "r²SCAN+rVV10", "program": "dft", "energy_above_hull_meV_per_atom": 21, "band_gap_eV": 0.96, "band_gap_with_spin_orbit_eV": 0.76, "magnetic_order": "none"}, "notes_on_the_results": {"notes": ["With 2% less and more volume (steps of 0.02 in ln V), and the shape and atoms relaxed, the pressure changes by +0.82 and −0.76 GPa, which is a bulk modulus of 39.4 GPa. Each 1% of volume changes a by 0.49%, b by 0.20% and c by 0.25%, and the angles too.", "The r²SCAN+rVV10 gap changes by −47 meV when squeezed and by +43 meV when stretched, so dE/d ln V is 2.25 eV and dE/dP is −57.0 meV per GPa.", "The least direct gap changes by −37 meV when squeezed and by +35 meV when stretched, so its dE/d ln V is 1.78 eV and its dE/dP is −45.1 meV per GPa."]}, "run_times": {"this_property": ["r²SCAN+rVV10 relaxation in a fixed cell, 9 runs (12 atoms, 100 k-points): from 13 s (1 step) to 33 s (4 steps) on 16 vCPUs (AMD EPYC), summing to 3.6 min.", "r²SCAN+rVV10 single point with band energies, 3 runs (12 atoms): from 7 s (24 k-points, bands at 33 k-points) to 11 s (72 k-points, bands at 35 k-points) on 16 vCPUs (AMD EPYC), summing to 29 s.", "Together these used 66 vCPU-minutes."]}}